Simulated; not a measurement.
{"material": "amorphous Al₇₁Si₂₉ oxynitride with 18% N", "family": "silicate glasses and oxynitrides", "design": {"base": "Al", "second": "Si", "second_percent": 29, "third": null, "third_percent": 0, "fourth": null, "fourth_percent": 0, "nitrogen": 18}, "nominal_atomic_percent": {"Al": 28.3, "N": 10.83, "O": 49.32, "Si": 11.56}, "method": "One cell of this glass, which learned potentials quenched from the melt and DFT then relaxed. One cell's values scatter about the glass's. Springs kept the hot anions from pairing. So fast a quench leaves more disorder than a real glass has, and the composition may really crystallise or unmix. VASP then calculated the cells in r²SCAN+rVV10 at one k-point, without spin. A cell counts as relaxed if no force is over 0.15 eV/Å. A learned potential proposes how the ions follow a strain or a field, and directions in which it slides are pinned. That can leave one cell's modulus a fifth too high. The moduli are Voigt's averages, an upper bound. Neighbours are counted within 1.32 times the cation's usual distance to its three nearest anions, and their means are over the cations. The mean bond length averages each kind of bond's median. The formation energy is from the elements' crystals and molecules, whose runs had their own cutoff and k-meshes, with no correction. The electrons' responses are plain r²SCAN's. The spectrum is of independent electrons on a finer mesh, with the empty bands raised by HSE06's shift. Tauc's line is fitted where α is 30,000 to 200,000 per cm, and no gap is given where it ends well below the cells' lowest transitions. The index is at 633 nm, from ε∞ in a finite field, with that spectrum's dispersion.", "check_against_measurements": {"summary": "Against measurements on dense films and bulk glasses of oxides and oxynitrides, this method's mean error, and its root-mean-square error in a change, were: density 1% low and 5% (45 cases); Young's modulus 18% low and 21% (29 cases); index 1% high and 3% (34 cases); dielectric constant κ 3% low and 37% (76 cases); Tauc gap 13% low and 23% (31 cases, and 1 with no value). Over amorphous materials of all sorts, they were 1% high and 2% for 50 bond lengths, and 1% high and 13% for 53 coordination numbers. No formation energy or thermal conductivity was compared.", "properties": {"density": {"bar": "met", "least_change_taken_as_resolved": "12%"}, "Young's modulus": {"bar": "missed, with an error in a change of 21% (23% among films), against a bar of 11% and 64% for predicting no change", "least_change_taken_as_resolved": "26%"}, "refractive index": {"bar": "missed, with an error in a change of 4.1% among films, against a bar of 3.5% and 19% for predicting no change", "least_change_taken_as_resolved": "7%"}, "dielectric constant κ": {"bar": "missed, with an error in a change of 37% (45% among films), against a bar of 15% and 90% for predicting no change", "least_change_taken_as_resolved": "57%"}, "Tauc gap": {"bar": "missed, with an error in a change of 23%, against a bar of 9% and 39% for predicting no change", "least_change_taken_as_resolved": "26%"}, "mean bond length": {"bar": "missed, with an error in a change of 2.7% among films, against a bar of 2% and 22% for predicting no change", "least_change_taken_as_resolved": "4%"}, "mean coordination number": {"bar": "missed, with an error in a change of 13% (15% among films), against a bar of 10% and 69% for predicting no change", "least_change_taken_as_resolved": "17%"}}}, "atoms_in_the_cell": {"Al": 29, "N": 11, "O": 51, "Si": 12}, "density_g_per_cm3": 2.894, "youngs_modulus_gpa": 136.183, "mean_coordination": 4.098, "mean_bond_length_angstrom": 1.761, "formation_energy_ev_per_atom": -2.736, "bulk_modulus_gpa": 117.506, "shear_modulus_gpa": 52.104, "failures": [], "structure_from_the_learned_potential": {"cubic_cell_side_angstrom": 10.628, "positions_angstrom": {"Al": [[4.259, 3.503, 6.631], [7.059, 8.641, 4.773], [3.317, 10.413, 3.765], [9.683, 0.569, 9.426], [2.151, 2.278, 4.764], [7.725, 0.293, 6.742], [0.082, 6.873, 2.102], [2.224, 7.271, 7.298], [3.832, 8.679, 1.015], [8.415, 5.675, 5.423], [2.433, 2.263, 1.657], [2.501, 7.801, 3.992], [1.93, 2.013, 8.839], [5.083, 3.376, 10.274], [0.872, 8.916, 0.05], [4.612, 6.675, 6.43], [5.911, 8.585, 9.799], [7.412, 1.766, 9.292], [9.637, 2.533, 7.368], [6.761, 4.086, 7.508], [5.17, 5.021, 2.207], [5.001, 6.087, 9.615], [10.189, 8.689, 7.878], [5.488, 1.598, 2.311], [2.497, 4.993, 8.304], [0.08, 6.278, 9.552], [4.942, 9.588, 6.675], [9.804, 10.556, 5.341], [5.476, 1.602, 5.235]], "N": [[1.486, 6.566, 3.134], [5.717, 1.774, 9.663], [3.702, 6.448, 8.206], [4.154, 2.07, 1.011], [4.826, 9.266, 8.449], [7.602, 5.614, 7.032], [3.081, 0.662, 9.239], [1.365, 5.032, 9.69], [1.896, 4.018, 1.846], [7.09, 8.789, 2.882], [1.611, 4.046, 4.563]], "O": [[3.094, 7.401, 5.661], [1.807, 9.39, 4.504], [0.019, 1.536, 1.618], [0.97, 9.729, 1.583], [5.655, 8.159, 5.863], [3.82, 2.396, 5.349], [4.807, 7.517, 0.174], [8.579, 8.108, 7.794], [6.963, 1.896, 4.317], [2.966, 3.295, 7.967], [0.187, 9.582, 6.456], [0.688, 7.423, 8.298], [5.873, 2.777, 6.687], [6.825, 0.702, 1.71], [2.575, 8.816, 10.209], [9.049, 6.826, 2.272], [10.137, 3.905, 0.576], [5.969, 3.402, 2.618], [2.35, 1.308, 3.214], [6.056, 0.25, 6.296], [4.764, 4.896, 0.465], [7.186, 9.239, 0.103], [1.651, 5.579, 6.841], [4.658, 10.118, 0.482], [10.627, 3.678, 6.679], [7.726, 7.024, 4.498], [3.59, 10.266, 5.711], [9.094, 10.063, 1.426], [8.241, 9.682, 5.577], [9.105, 1.297, 6.227], [8.789, 1.725, 10.5], [10.152, 5.873, 5.331], [8.489, 2.896, 2.343], [3.814, 5.312, 3.242], [5.615, 4.428, 8.885], [3.497, 8.819, 2.772], [2.298, 9.229, 7.539], [1.433, 1.031, 5.867], [0.337, 7.292, 0.415], [9.035, 6.05, 9.336], [6.495, 6.101, 2.301], [8.168, 0.346, 8.473], [10.492, 9.667, 9.423], [8.097, 2.989, 8.186], [10.204, 0.077, 3.731], [4.798, 5.03, 6.087], [0.142, 1.67, 8.523], [7.902, 4.354, 4.439], [4.85, 0.671, 3.678], [6.533, 7.022, 9.089], [1.7, 2.509, 10.538]], "Si": [[4.426, 0.922, 10.36], [10.391, 0.003, 2.181], [1.884, 10.08, 6.04], [1.148, 4.023, 0.343], [7.445, 9.853, 1.575], [7.966, 6.665, 8.293], [7.577, 7.133, 2.822], [7.404, 3.201, 3.51], [3.256, 9.653, 8.883], [0.649, 4.814, 5.758], [9.46, 2.566, 1.151], [2.207, 4.984, 3.209]]}}, "structure_relaxed_by_dft": {"cubic_cell_side_angstrom": 10.623, "positions_angstrom": {"Al": [[4.258, 3.497, 6.61], [7.055, 8.637, 4.77], [3.311, 10.414, 3.764], [9.682, 0.568, 9.441], [2.142, 2.284, 4.765], [7.722, 0.289, 6.741], [0.082, 6.877, 2.103], [2.221, 7.27, 7.297], [3.83, 8.668, 1.021], [8.406, 5.678, 5.422], [2.439, 2.267, 1.661], [2.502, 7.805, 3.994], [1.932, 2.011, 8.83], [5.084, 3.374, 10.277], [0.873, 8.9, 0.049], [4.61, 6.671, 6.43], [5.903, 8.576, 9.797], [7.406, 1.766, 9.289], [9.638, 2.53, 7.369], [6.759, 4.08, 7.509], [5.17, 5.024, 2.204], [4.995, 6.082, 9.607], [10.185, 8.69, 7.878], [5.492, 1.6, 2.309], [2.502, 4.987, 8.29], [0.077, 6.269, 9.547], [4.939, 9.58, 6.67], [9.797, 10.551, 5.338], [5.474, 1.592, 5.226]], "N": [[1.49, 6.572, 3.133], [5.708, 1.775, 9.651], [3.696, 6.443, 8.198], [4.159, 2.071, 1.012], [4.824, 9.257, 8.445], [7.595, 5.613, 7.034], [3.08, 0.661, 9.24], [1.362, 5.016, 9.667], [1.895, 4.021, 1.845], [7.086, 8.791, 2.887], [1.61, 4.051, 4.558]], "O": [[3.091, 7.4, 5.663], [1.802, 9.389, 4.509], [0.019, 1.528, 1.607], [0.97, 9.711, 1.587], [5.651, 8.151, 5.858], [3.818, 2.385, 5.337], [4.8, 7.506, 0.172], [8.573, 8.11, 7.793], [6.964, 1.885, 4.31], [2.967, 3.29, 7.946], [0.187, 9.583, 6.457], [0.684, 7.42, 8.294], [5.876, 2.774, 6.674], [6.825, 0.706, 1.701], [2.573, 8.808, 10.204], [9.045, 6.83, 2.264], [10.138, 3.907, 0.577], [5.968, 3.404, 2.613], [2.344, 1.314, 3.215], [6.053, 0.246, 6.292], [4.759, 4.895, 0.467], [7.179, 9.219, 0.109], [1.645, 5.58, 6.836], [4.645, 10.107, 0.476], [0.005, 3.664, 6.666], [7.72, 7.022, 4.497], [3.588, 10.263, 5.708], [9.088, 10.056, 1.427], [8.239, 9.676, 5.57], [9.102, 1.294, 6.231], [8.779, 1.734, 10.498], [10.141, 5.872, 5.326], [8.491, 2.905, 2.344], [3.816, 5.311, 3.238], [5.622, 4.427, 8.889], [3.498, 8.818, 2.776], [2.295, 9.228, 7.539], [1.438, 1.042, 5.883], [0.344, 7.276, 0.412], [9.022, 6.048, 9.348], [6.495, 6.098, 2.297], [8.17, 0.346, 8.475], [10.497, 9.663, 9.421], [8.095, 2.986, 8.179], [10.203, 0.093, 3.731], [4.792, 5.028, 6.074], [0.142, 1.669, 8.531], [7.897, 4.35, 4.445], [4.847, 0.673, 3.671], [6.525, 7.018, 9.086], [1.717, 2.509, 10.531]], "Si": [[4.422, 0.923, 10.356], [10.39, 10.622, 2.182], [1.884, 10.083, 6.046], [1.156, 4.02, 0.339], [7.436, 9.847, 1.577], [7.959, 6.665, 8.291], [7.573, 7.136, 2.819], [7.4, 3.199, 3.511], [3.258, 9.65, 8.884], [0.649, 4.813, 5.751], [9.459, 2.568, 1.15], [2.205, 4.993, 3.206]]}}, "run_times": ["melt and quench on the learned potential PET-MAD-S 1.6 (with VASP's single points, to correct its pressure), 6 runs (100 to 103 atoms): 12,759 to 13,403 s each on 4 vCPUs (AMD EPYC).", "r²SCAN+rVV10 relaxation in VASP, 6 runs (100 to 103 atoms): 306 to 726 s each on 16 vCPUs (AMD EPYC).", "r²SCAN response to a field in VASP, 4 runs (100 to 103 atoms): 903 to 1,217 s each on 16 vCPUs (AMD EPYC).", "r²SCAN+rVV10 force constants in VASP, 4 runs (100 to 103 atoms): 422 to 652 s each on 16 vCPUs (AMD EPYC).", "r²SCAN+rVV10 elastic constants in VASP, 6 runs (100 to 103 atoms): 808 to 1,447 s each on 16 vCPUs (AMD EPYC).", "HSE06 levels in VASP, 4 runs (100 to 103 atoms): 109 to 168 s each on 16 vCPUs (AMD EPYC).", "r²SCAN optical spectrum in VASP, 4 runs (100 to 103 atoms): 365 to 742 s each on 16 vCPUs (AMD EPYC)."]}